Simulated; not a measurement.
{"formula": "MnGeON", "space_group": "P4/nmm", "property": "plasma frequency and Fermi velocity", "method": {"name": "r²SCAN+rVV10", "program": "The DFT code and BoltzTraP2 26.3.1", "known_error": "In our tests on 28 metals, its plasma frequencies missed the measured ones by 13% in the median and were mostly too high, most of all in the magnets Fe and FeSn, at 1.7 and 2.6 times the measured."}, "notes": ["These are the figures of the magnetic order that is given, and can change much with that order.", "The remaining notes are on the crystal's structure and ground state.", "r²SCAN+rVV10 can give a metal moments that are too large, or that the real one lacks, and can choose the wrong order."], "caution": "Some of these results are doubtful; see the notes after them.", "values": {"plasma_frequency_eV": null, "rms_fermi_velocity_1e5_m_per_s": null, "resistivity_times_mean_free_path_1e-16_ohm_m2": null}, "structure": {"origin_choice": 2, "cell": {"a": 3.658, "c": 8.146}, "sites": [["Mn", "2a", 0.75, 0.25, 0], ["Ge", "2c", 0.25, 0.25, 0.3772], ["O", "2b", 0.75, 0.25, 0.5], ["N", "2c", 0.25, 0.25, 0.9292]], "relaxed_in": "r²SCAN+rVV10", "starting_structure": "a calculated one from the Open Quantum Materials Database"}, "ground_state": {"method": "r²SCAN+rVV10", "program": "dft", "energy_above_hull_meV_per_atom": 349, "magnetic_order": "antiferromagnetic"}, "notes_on_the_results": {"notes": ["The sums over the Fermi surface are at 300 K, without spin–orbit coupling. The plasma frequency is Drude's, unscreened. All electrons are taken to have one mean free path λ, which isn't calculated. Correlations that make electrons heavier are left out. The figures below failed a check, so they are only a guide, and aren't given as values.", "The plasma frequency is 0.55 eV in the ab plane and 0.01 along c, with a root mean square of 0.45. The root-mean-square velocity is 3.75 × 10⁵ m/s. On their own k-mesh, these sums have 0.008 states per eV and atom at the Fermi level.", "The resistivity times λ is 805 × 10⁻¹⁶ Ω m² in the ab plane and over 100000 along c, with a harmonic mean of 1200. A product of over 999 isn't given as a value, since it is only rough, and the k-mesh's noise can make it far too low.", "With under 0.02 states per eV and atom at the Fermi level the sums are unsure, since the k-meshes may miss or misjudge such small pockets of carriers. The valence and conduction bands overlap by next to nothing, if at all, so the number of carriers depends strongly on the temperature.", "A plasma frequency under 0.2 eV may be mostly the k-mesh's noise.", "A check of the slopes at some points suggests that the interpolation makes the plasma frequency about 5% too high.", "The remaining notes are on the crystal's structure and ground state.", "Another structure of this formula, one from OQMD in space group Pmc2_1, lies 8 meV per atom below the crystal.", "The ground state's bands, in r²SCAN+rVV10, touch or overlap only slightly, and that functional can close a real gap."]}, "run_times": {"this_property": ["r²SCAN+rVV10 single point with band energies, 32 runs (8 atoms, 768 k-points, spin-polarised): from 16 s (bands at 75 k-points) to 64 s (bands at 1,298 k-points) on 16 vCPUs (AMD EPYC), summing to 21 min.", "BoltzTraP2, band interpolation and Boltzmann transport, 5 runs (8 atoms, 6 bands): from 4 s (75 irreducible k-points) to 77 s (2,907 irreducible k-points) on 4 vCPUs (AMD EPYC), summing to 1.7 min.", "BoltzTraP2, band interpolation and Boltzmann transport, 2 runs (8 atoms, 6 bands): 5.3 min (7,787 irreducible k-points) and 22 min (16,215 irreducible k-points) on 32 vCPUs (AMD EPYC).", "Together these used 20 vCPU-hours."]}}